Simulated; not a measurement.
{"formula": "Hf4PtCu", "space_group": "Cmmm", "property": "relaxed structure and formation energy", "method": {"name": "r²SCAN", "program": "dft", "known_error": "On alloys and other crystals with few anions or none in our tests, it missed measured formation enthalpies by 0.05 eV per atom and volumes by 1.5% on average. Its competing phases and elements may have used any of our builds. Put on one zero, their energies agreed within 0.13 meV per atom in nine of ten, but about one magnetic run in fifty ended in another state."}, "notes": ["A learned potential took the relaxation's first steps, and DFT finished it. No distortion of lower symmetry was looked for, except any that an order of spins or orbitals brings, so the crystal may be unstable against one.", "The values with spin–orbit coupling rest on a further run, with no atom moved. All the others leave it out.", "The hull is built from a list of measured and predicted phases of these elements, in the same method. Most of those were relaxed by a learned potential and then loosely by DFT, which in a few left the potential's cell as it was.", "In our tests the cohesive energies of 22 transition metals missed by 0.4 eV per atom on average, and a compound carries its elements' errors in proportion.", "The states at the Fermi level are averaged over about 0.1 eV.", "A label such as Hf1 counts that element's sites, in the structure's order.", "The formation energy is relative to hcp Hf, fcc Pt and fcc Cu.", "Our list of phases has no other structure of this formula, so none was compared."], "values": {"formation_energy_eV_per_atom": -0.479, "energy_above_hull_meV_per_atom": 20, "cohesive_energy_eV_per_atom": 6.32, "band_gap_eV": 0.0, "states_at_fermi_level_per_eV_per_atom": 0.6, "unenhanced_sommerfeld_coefficient_mJ_per_K2_per_mol_of_atoms": 1.41, "density_g_per_cm3": 14.17, "volume_Å3_per_atom": 19.0, "magnetic_order": "none", "formation_energy_with_spin_orbit_eV_per_atom": -0.48, "band_gap_with_spin_orbit_eV": 0.0, "states_at_fermi_level_with_spin_orbit_per_eV_per_atom": 0.6, "dimensions_of_bonding": 3, "is_polar": false, "nearest_neighbours_Å": {"Hf–Cu": 2.85, "Hf–Pt": 2.85}, "neighbours": {"Hf1": "2 Pt at 2.85 Å, 2 Cu at 2.85 Å and 9 Hf at 3.07 to 3.44 Å", "Hf2": "2 Cu at 2.86 Å, 2 Pt at 2.86 Å and 9 Hf at 3.06 to 3.49 Å", "Pt": "8 Hf (4 at 2.85 and 4 at 2.86 Å) and 4 Cu at 3.21 Å [distorted cuboctahedron]", "Cu": "8 Hf (4 at 2.85 and 4 at 2.86 Å) and 4 Pt at 3.21 Å [distorted cuboctahedron]"}, "lowest_mixture_of_other_formulas": [{"formula": "Hf2Cu", "space_group": "I4/mmm", "share_of_atoms": 0.5, "formation_energy_eV_per_atom": -0.153, "structure_is_from": "the Materials Project"}, {"formula": "Hf2Pt", "space_group": "Fd-3m", "share_of_atoms": 0.5, "formation_energy_eV_per_atom": -0.846, "structure_is_by_analogy": true}], "energy_above_that_mixture_meV_per_atom": 20}, "structure": {"cell": {"a": 4.535, "b": 11.083, "c": 4.537}, "sites": [["Hf", "4i", 0, 0.3447, 0], ["Hf", "4j", 0, 0.1574, 0.5], ["Pt", "2a", 0, 0, 0], ["Cu", "2c", 0.5, 0, 0.5]], "relaxed_in": "r²SCAN", "before_relaxation": {"source": "a guess, made by putting other elements into another crystal's structure, and relaxing or resizing it with learned potentials", "space_group": "Cmmm", "cell": {"a": 4.578, "b": 10.77, "c": 4.596}, "sites": [["Hf", "4i", 0, 0.3442, 0], ["Hf", "4j", 0, 0.1573, 0.5], ["Pt", "2a", 0, 0, 0], ["Cu", "2c", 0.5, 0, 0.5]]}}, "notes_on_the_results": {"notes": ["The relaxed crystal is itself among the listed phases, one built by analogy with a form of Hf₄PdCu.", "No lower state came from starting with parallel spins."]}, "run_times": {"relaxation_and_ground_state": ["The learned potential PET-MAD, first guess at the structure, which DFT may not use (6 atoms): 11 s on 4 vCPUs (AMD EPYC).", "r²SCAN single point, 5 runs (6 atoms): from 8 s (288 k-points, light settings) to 47 s (864 k-points) on 4 vCPUs (Intel Xeon), summing to 2.2 min.", "r²SCAN relaxation (6 atoms, 320 k-points, 5 steps): 25 s on 4 vCPUs (Intel Xeon).", "r²SCAN single point with band energies (6 atoms, 420 k-points, bands at 354 k-points): 13 s on 16 vCPUs (Intel Xeon).", "r²SCAN single point with density of states (6 atoms, 300 k-points, 2,400-point k-mesh for the density of states): 11 s on 16 vCPUs (Intel Xeon).", "r²SCAN+SOC single point with density of states (6 atoms, 300 k-points, 2,400-point k-mesh for the density of states): 53 s on 16 vCPUs (Intel Xeon).", "Together these used 32 vCPU-minutes."]}}